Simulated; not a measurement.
{"material": "amorphous SiO₂/largely crystalline HfO₂ with an oxide layer of 75% Ge and 25% Ca", "family": "dipole layers between amorphous silica and largely crystalline hafnia", "design": {"dopant": "Ge", "codopant": "Ca", "share": 25}, "added_cations_1e14_per_cm2": {"Ca": 1.81, "Ge": 5.44}, "method": "Learned potentials made this structure. NEP89 quenched the two films, and PET-MAD relaxed them, and then, with every mass set to 25 u, melted the middle of the stack at 5000 K, held it at 3200 K for 4.5 ps, cooled it to 1400 K in 9 ps and then to 100 K, and relaxed it. r²SCAN at 500 eV (PAW, Γ point, dipole correction) then relaxed it for up to 12 steps, towards 0.12 eV/Å. Atoms tagged 0 stayed where the potentials put them, and those tagged 2 moved as one body. The undoped stacks' and crystalline oxides' values were calculated beforehand in the DFT code, with the same PAW files. A threshold shift is the vacuum step of a blank, which is the same stack with a layer of HfO₂, less this stack's.", "check_against_measurements": "This method missed its check: for six elements, differences between mean shifts were 0.32 V off, where 0.25 was allowed and predicting no change gives 0.44. That supports a large change's direction, and not its size. The other quantities are unchecked. No measured shift was compared for Ca. No measured shift was compared for Ge.", "limits": "There is no silicon channel, gate metal or fixed charge, and the layer was put at the interface by hand. The potentials have no explicit long-range electrostatics. PET-MAD's energies favour large dipoles more than r²SCAN's do, so it probably exaggerates differences between layers. The slab's free faces can set its gap. The melt's height is fixed by an assumed volume for each oxide, which the added thickness mostly repeats.", "note": "This is one small glass. Its step scatters from glass to glass by 0.6 to 1.2 V, depending on the layer, so only the mean of many is a prediction. A state's shares are as the DFT code divides it among the atoms, and another division would give other shares.", "zero_of_the_shifts": "The blank only adds HfO₂ to HfO₂, which should shift nothing, yet its vacuum step lies 0.26 ± 0.05 V from that of the stack with no layer, for an unknown cause. So the zero of these shifts is unsure by about that much, and those from the blank were mostly more negative than the measured ones. This layer's mean shift is negative from the blank and positive from the stack with no layer, so the calculation doesn't show which way it moves a threshold.", "threshold_shift_of_all_cells_V": {"mean": -0.26, "standard_error": 0.087, "cells": 128, "mean_from_the_stack_with_no_layer": 0.005}, "r2SCAN": {"vacuum_step_hafnia_less_silica_eV": -0.73, "slab_gap_eV": 4.106, "highest_filled_state_shares": {"O": 0.95, "Si": 0.0, "Hf": 0.05, "Ge": 0.0, "Ca": 0.0}, "lowest_empty_state_shares": {"O": 0.54, "Si": 0.01, "Hf": 0.28, "Ge": 0.14, "Ca": 0.04}, "threshold_shift_V": -0.862, "largest_force_left_eV_per_angstrom": 0.11, "dopants": {"Ca": {"effective_coordination_number": 4.3, "oxygen_bond_angstrom": 2.352, "share_of_its_oxygens_on_Si": 0.25, "share_of_its_oxygens_on_Hf": 0.75}, "Ge": {"effective_coordination_number": 4.1, "oxygen_bond_angstrom": 1.76, "share_of_its_oxygens_on_Si": 0.22, "share_of_its_oxygens_on_Hf": 0.74}}, "Si_O_Si_bridges": 45, "oxygens_on_one_Si": 6, "O_O_bonds": 0}, "structure_from_the_learned_potentials": {"cell_angstrom": [10.5, 10.5, 29.0], "elements": "O O O Si O O Si O O Si Si Si O O Si Si O Si O Si O Si Si Si O O Si O Si O O O Si Si O O Si O O Si O O Si O O O O O O O O O O Si O Si Si O O Si O O O O O O O O Si O O O O O O O Hf Hf Hf Hf Hf Hf O Hf O Hf O O O O Hf O Hf O O O Hf O O Hf O O O O O O Hf Hf O O O O Hf Hf O O O O O O O O O O Hf O O O O O Hf Hf Hf Hf O Hf O Hf O O O O O Hf Ge O Ge O O O O O O Ge O Ca O Ge O O Ge O O Ca Ge O", "tags": "1001000010000011101111011111001000101000010000101111001100011000011101012112222121111112122211222211221111112121212121112122212122112222121212211111111111111111111111", "positions_angstrom": [[4.508, 10.482, 11.822], [1.394, 6.51, 7.445], [8.62, 4.161, 5.188], [0.532, 6.766, 11.117], [8.257, 10.079, 8.727], [5.277, 7.773, 5.66], [3.845, 8.242, 6.227], [9.301, 0.424, 6.626], [4.786, 8.381, 10.131], [4.896, 7.31, 8.938], [1.675, 0.043, 8.813], [8.517, 4.153, 8.316], [9.757, 8.275, 7.359], [2.667, 0.768, 7.776], [8.145, 10.287, 10.295], [7.376, 2.316, 11.148], [6.76, 1.625, 12.503], [6.628, 7.547, 6.513], [4.312, 5.956, 9.59], [1.666, 0.362, 11.932], [3.937, 2.142, 9.867], [6.122, 6.791, 12.509], [4.367, 3.67, 6.23], [5.454, 9.346, 11.212], [8.819, 9.152, 11.213], [9.956, 5.607, 11.67], [8.433, 5.16, 11.19], [0.335, 7.895, 12.274], [2.022, 5.938, 6.062], [6.277, 7.185, 8.08], [6.561, 10.195, 10.463], [3.202, 4.806, 6.096], [3.911, 0.792, 6.766], [8.727, 9.536, 7.277], [6.43, 2.582, 9.795], [3.847, 7.892, 7.831], [9.806, 9.172, 12.513], [3.892, 2.138, 5.808], [4.679, 3.568, 7.82], [0.535, 7.675, 8.166], [0.061, 2.708, 6.356], [8.025, 3.694, 11.731], [7.195, 4.681, 5.858], [7.486, 8.92, 6.446], [1.434, 8.998, 8.409], [0.747, 5.16, 5.346], [9.157, 8.817, 13.929], [3.81, 9.864, 5.985], [0.069, 7.126, 9.626], [8.554, 1.286, 10.732], [6.043, 8.405, 12.386], [1.962, 1.954, 11.759], [7.202, 4.192, 7.396], [10.064, 4.243, 6.007], [7.305, 6.26, 11.526], [3.551, 5.754, 11.021], [5.148, 2.332, 8.748], [7.341, 6.294, 5.797], [0.371, 0.977, 8.612], [3.305, 2.709, 11.255], [1.996, 10.351, 10.405], [2.702, 7.331, 5.473], [9.688, 4.899, 7.459], [8.979, 2.593, 8.432], [5.714, 4.137, 5.38], [2.135, 6.549, 11.174], [2.993, 4.262, 11.071], [8.388, 5.041, 9.605], [9.943, 1.676, 7.481], [4.664, 6.136, 12.153], [5.21, 1.019, 7.762], [4.316, 2.672, 12.53], [9.932, 0.895, 23.812], [7.218, 1.222, 16.159], [6.542, 2.101, 19.69], [1.182, 3.288, 21.796], [2.935, 4.706, 22.278], [1.182, 2.043, 23.384], [8.188, 7.288, 23.387], [10.111, 5.902, 18.494], [6.434, 4.707, 22.277], [8.341, 3.154, 19.724], [4.976, 2.255, 17.695], [6.447, 0.868, 18.113], [2.645, 10.495, 16.052], [3.143, 1.387, 17.386], [6.31, 9.88, 20.125], [8.194, 8.537, 21.805], [6.641, 4.548, 20.181], [1.184, 5.816, 21.997], [9.935, 9.952, 22.29], [1.186, 8.537, 21.804], [1.342, 3.076, 19.659], [3.644, 7.622, 17.852], [9.938, 8.584, 23.767], [2.934, 8.586, 23.76], [8.183, 2.041, 23.382], [2.932, 3.338, 23.753], [1.5, 8.159, 15.409], [4.508, 8.753, 19.271], [9.933, 3.337, 23.758], [4.683, 0.567, 21.994], [9.997, 9.541, 20.108], [6.1, 7.497, 19.412], [8.561, 1.906, 18.059], [10.011, 7.27, 16.859], [4.71, 3.377, 19.538], [3.187, 6.972, 16.041], [4.685, 5.82, 21.989], [0.912, 6.994, 19.448], [6.431, 3.337, 23.748], [2.904, 4.366, 20.191], [2.932, 9.954, 22.286], [8.263, 2.99, 16.305], [2.938, 6.143, 23.806], [1.118, 1.626, 18.038], [8.186, 0.564, 21.998], [9.96, 4.537, 20.116], [2.601, 2.897, 16.18], [1.069, 9.38, 18.203], [2.933, 0.897, 23.809], [8.27, 4.414, 17.939], [1.181, 0.565, 21.999], [4.681, 3.294, 21.794], [6.433, 9.955, 22.286], [4.757, 10.224, 17.975], [6.435, 6.144, 23.805], [3.104, 2.012, 19.408], [8.189, 3.288, 21.796], [8.186, 5.817, 21.994], [10.038, 0.514, 18.464], [6.635, 5.793, 18.493], [4.682, 2.043, 23.378], [4.686, 7.29, 23.384], [9.934, 6.142, 23.81], [9.935, 4.703, 22.282], [0.92, 4.336, 17.983], [1.185, 7.289, 23.388], [10.04, 1.912, 20.027], [6.436, 8.586, 23.758], [2.756, 9.396, 20.145], [4.684, 8.542, 21.802], [6.431, 0.897, 23.806], [7.86, 8.608, 19.722], [5.135, 1.208, 12.936], [4.859, 0.485, 14.481], [1.243, 3.94, 16.247], [8.486, 6.794, 19.198], [4.952, 4.861, 18.257], [9.98, 10.219, 16.42], [4.434, 5.588, 15.417], [4.048, 8.303, 14.818], [8.044, 9.817, 18.151], [0.459, 8.794, 16.638], [6.997, 4.134, 15.379], [7.93, 9.594, 15.648], [2.414, 10.164, 13.191], [1.15, 8.639, 19.889], [0.116, 0.066, 12.322], [6.794, 6.67, 16.666], [6.149, 5.656, 15.402], [10.118, 3.456, 15.68], [6.703, 6.48, 13.963], [10.402, 6.767, 14.5], [3.404, 9.908, 14.619], [1.587, 5.537, 15.58]]}, "structure_after_r2SCAN": {"cell_angstrom": [10.5, 10.5, 29.0], "elements": "O O O Si O O Si O O Si Si Si O O Si Si O Si O Si O Si Si Si O O Si O Si O O O Si Si O O Si O O Si O O Si O O O O O O O O O O Si O Si Si O O Si O O O O O O O O Si O O O O O O O Hf Hf Hf Hf Hf Hf O Hf O Hf O O O O Hf O Hf O O O Hf O O Hf O O O O O O Hf Hf O O O O Hf Hf O O O O O O O O O O Hf O O O O O Hf Hf Hf Hf O Hf O Hf O O O O O Hf Ge O Ge O O O O O O Ge O Ca O Ge O O Ge O O Ca Ge O", "tags": "1001000010000011101111011111001000101000010000101111001100011000011101012112222121111112122211222211221111112121212121112122212122112222121212211111111111111111111111", "positions_angstrom": [[4.467, 10.522, 11.792], [1.394, 6.51, 7.445], [8.62, 4.161, 5.188], [0.475, 6.822, 11.143], [8.257, 10.079, 8.727], [5.277, 7.773, 5.66], [3.845, 8.242, 6.227], [9.301, 0.424, 6.626], [4.779, 8.401, 10.108], [4.896, 7.31, 8.938], [1.675, 0.043, 8.813], [8.517, 4.153, 8.316], [9.757, 8.275, 7.359], [2.667, 0.768, 7.776], [8.106, 10.316, 10.285], [7.347, 2.34, 11.155], [6.714, 1.644, 12.498], [6.628, 7.547, 6.513], [4.268, 5.974, 9.578], [1.616, 0.425, 11.904], [3.92, 2.155, 9.845], [6.055, 6.818, 12.478], [4.367, 3.67, 6.23], [5.417, 9.382, 11.196], [8.774, 9.182, 11.203], [9.893, 5.66, 11.664], [8.385, 5.19, 11.182], [0.248, 7.953, 12.3], [2.022, 5.938, 6.062], [6.277, 7.185, 8.08], [6.521, 10.236, 10.442], [3.202, 4.806, 6.096], [3.911, 0.792, 6.766], [8.727, 9.536, 7.277], [6.418, 2.603, 9.791], [3.847, 7.892, 7.831], [9.74, 9.26, 12.513], [3.892, 2.138, 5.808], [4.679, 3.568, 7.82], [0.535, 7.675, 8.166], [0.061, 2.708, 6.356], [7.989, 3.722, 11.731], [7.195, 4.681, 5.858], [7.486, 8.92, 6.446], [1.434, 8.998, 8.409], [0.747, 5.16, 5.346], [9.048, 8.993, 13.926], [3.81, 9.864, 5.985], [0.053, 7.153, 9.629], [8.522, 1.31, 10.734], [5.994, 8.436, 12.367], [1.913, 2.01, 11.702], [7.202, 4.192, 7.396], [10.064, 4.243, 6.007], [7.238, 6.277, 11.496], [3.483, 5.79, 11.001], [5.148, 2.332, 8.748], [7.341, 6.294, 5.797], [0.371, 0.977, 8.612], [3.262, 2.755, 11.204], [1.976, 10.366, 10.404], [2.702, 7.331, 5.473], [9.688, 4.899, 7.459], [8.979, 2.593, 8.432], [5.714, 4.137, 5.38], [2.08, 6.6, 11.201], [2.924, 4.298, 10.998], [8.363, 5.044, 9.598], [9.943, 1.676, 7.481], [4.599, 6.165, 12.125], [5.21, 1.019, 7.762], [4.282, 2.735, 12.466], [9.583, 1.264, 23.793], [6.947, 1.505, 16.164], [6.212, 2.456, 19.667], [0.834, 3.657, 21.777], [2.586, 5.074, 22.258], [0.834, 2.412, 23.365], [7.839, 7.656, 23.368], [9.782, 6.234, 18.484], [6.086, 5.075, 22.258], [8.013, 3.497, 19.716], [4.646, 2.571, 17.688], [6.122, 1.192, 18.114], [2.416, 10.832, 15.986], [2.829, 1.68, 17.402], [5.985, 10.238, 20.097], [7.845, 8.906, 21.785], [6.293, 4.903, 20.156], [0.835, 6.185, 21.978], [9.586, 10.32, 22.271], [0.837, 8.906, 21.785], [1.021, 3.403, 19.658], [3.322, 7.932, 17.911], [9.589, 8.952, 23.747], [2.585, 8.954, 23.741], [7.835, 2.409, 23.363], [2.583, 3.707, 23.733], [1.28, 8.43, 15.447], [4.182, 9.093, 19.294], [9.584, 3.705, 23.738], [4.334, 0.936, 21.974], [9.671, 9.892, 20.084], [5.783, 7.846, 19.378], [8.227, 2.224, 18.076], [9.72, 7.591, 16.84], [4.38, 3.737, 19.508], [2.926, 7.218, 16.111], [4.337, 6.189, 21.97], [0.57, 7.332, 19.438], [6.082, 3.706, 23.729], [2.561, 4.72, 20.159], [2.583, 10.322, 22.267], [7.975, 3.277, 16.319], [2.59, 6.512, 23.786], [0.811, 1.926, 18.048], [7.837, 0.932, 21.979], [9.611, 4.898, 20.11], [2.284, 3.186, 16.199], [0.752, 9.708, 18.182], [2.584, 1.266, 23.789], [7.961, 4.736, 17.932], [0.833, 0.934, 21.98], [4.332, 3.662, 21.774], [6.084, 10.323, 22.266], [4.423, 10.545, 17.977], [6.086, 6.512, 23.785], [2.787, 2.351, 19.422], [7.841, 3.657, 21.777], [7.837, 6.185, 21.974], [9.713, 0.838, 18.447], [6.316, 6.132, 18.468], [4.333, 2.412, 23.359], [4.338, 7.658, 23.364], [9.586, 6.51, 23.79], [9.586, 5.072, 22.262], [0.565, 4.63, 17.981], [0.837, 7.657, 23.369], [9.708, 2.247, 20.015], [6.088, 8.954, 23.738], [2.411, 9.757, 20.129], [4.336, 8.911, 21.782], [6.082, 1.266, 23.787], [7.523, 8.946, 19.7], [5.069, 1.262, 12.9], [4.767, 0.607, 14.462], [0.93, 4.225, 16.262], [8.161, 7.148, 19.153], [4.62, 5.213, 18.213], [9.707, 10.539, 16.377], [4.122, 5.854, 15.331], [3.878, 8.537, 14.953], [7.731, 10.128, 18.115], [0.185, 9.109, 16.609], [6.592, 4.304, 15.465], [7.686, 9.911, 15.606], [2.364, 10.263, 13.167], [0.814, 8.979, 19.874], [0.066, 0.133, 12.281], [6.463, 6.926, 16.616], [5.832, 5.861, 15.388], [9.809, 3.805, 15.65], [6.59, 6.493, 13.939], [10.158, 6.969, 14.57], [3.252, 10.12, 14.667], [1.324, 5.821, 15.637]]}, "run_times": ["melt and quench of 2 cells with the learned potential PET-MAD, 64 runs (166 atoms): 2,285 to 4,811 s each on 4 vCPUs (AMD EPYC, Intel Xeon).", "r²SCAN relaxation, 128 runs (166 atoms): 95 to 694 s each on 16 vCPUs (AMD EPYC, Intel Xeon).", "HSE06 single point, 4 runs (166 atoms): 393 to 558 s each on 16 vCPUs (AMD EPYC)."]}